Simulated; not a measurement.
{"formula": "Cu11Mg4O15", "space_group": "Pm", "property": "relaxed structure and formation energy", "method": {"name": "r²SCAN", "program": "dft", "known_error": "On oxides and halides in our tests, it missed measured formation enthalpies by 0.07 eV per atom and volumes by 1% on average. Its competing phases and elements may have used any of our builds. Put on one zero, their energies agreed within 0.13 meV per atom in nine of ten, but about one magnetic run in fifty ended in another state."}, "notes": ["A learned potential took the relaxation's first steps, and DFT finished it. No distortion of lower symmetry was looked for, except any that an order of spins or orbitals brings, so the crystal may be unstable against one.", "The hull is built from a list of measured and predicted phases of these elements, in the same method. Most of those were relaxed by a learned potential and then loosely by DFT, which in a few left the potential's cell as it was.", "In our tests the cohesive energies of 22 transition metals missed by 0.4 eV per atom on average, and a compound carries its elements' errors in proportion.", "A label such as Cu1 counts that element's sites, in the structure's order.", "The formation energy is relative to fcc Cu, hcp Mg and O₂ molecules.", "Its gap is called direct or indirect in the zone of the magnetic cell, which is twice as large as the crystal's primitive cell and folds its bands.", "r²SCAN can choose the wrong magnetic order, or give one to a crystal that really has none."], "caution": "Some of these results are doubtful; see the notes after them.", "structure": {"cell": {"a": 9.401, "b": 3.981, "c": 16.02, "beta": 91.56}, "sites": [["Cu", "1a", 0, 0, 0], ["Cu", "1a", 0.0014, 0, 0.607], ["Cu", "1a", 0.0088, 0, 0.1988], ["Cu", "1a", 0.0149, 0, 0.4022], ["Cu", "1a", 0.3301, 0, 0.6436], ["Cu", "1a", 0.3455, 0, 0.4395], ["Cu", "1a", 0.6645, 0, 0.7965], ["Cu", "1a", 0.673, 0, 0.9991], ["Cu", "1a", 0.6769, 0, 0.5924], ["Cu", "1a", 0.6812, 0, 0.1996], ["Cu", "1a", 0.6891, 0, 0.3958], ["Cu", "1a", 0.9888, 0, 0.8046], ["Cu", "1b", 0.1613, 0.5, 0.7357], ["Cu", "1b", 0.1702, 0.5, 0.9336], ["Cu", "1b", 0.1752, 0.5, 0.5365], ["Cu", "1b", 0.1801, 0.5, 0.1334], ["Cu", "1b", 0.1866, 0.5, 0.3344], ["Cu", "1b", 0.4898, 0.5, 0.7314], ["Cu", "1b", 0.4965, 0.5, 0.9328], ["Cu", "1b", 0.5036, 0.5, 0.5271], ["Cu", "1b", 0.5072, 0.5, 0.1311], ["Cu", "1b", 0.5151, 0.5, 0.3282], ["Mg", "1a", 0.3279, 0, 0.8427], ["Mg", "1a", 0.3388, 0, 0.0418], ["Mg", "1a", 0.3492, 0, 0.2405], ["Mg", "1b", 0.8296, 0.5, 0.8912], ["Mg", "1b", 0.8309, 0.5, 0.6907], ["Mg", "1b", 0.8404, 0.5, 0.0903], ["Mg", "1b", 0.8469, 0.5, 0.49], ["Mg", "1b", 0.8499, 0.5, 0.2897], ["O", "1a", 0.1667, 0, 0.7509], ["O", "1a", 0.1812, 0, 0.9455], ["O", "1a", 0.1825, 0, 0.5537], ["O", "1a", 0.1902, 0, 0.1445], ["O", "1a", 0.1985, 0, 0.3476], ["O", "1a", 0.4759, 0, 0.7408], ["O", "1a", 0.4872, 0, 0.9429], ["O", "1a", 0.4966, 0, 0.1415], ["O", "1a", 0.4984, 0, 0.5292], ["O", "1a", 0.5143, 0, 0.3312], ["O", "1a", 0.8246, 0, 0.8723], ["O", "1a", 0.8317, 0, 0.6717], ["O", "1a", 0.8398, 0, 0.0707], ["O", "1a", 0.8498, 0, 0.2703], ["O", "1a", 0.851, 0, 0.4709], ["O", "1b", 0.0052, 0.5, 0.3901], ["O", "1b", 0.322, 0.5, 0.6627], ["O", "1b", 0.3303, 0.5, 0.8616], ["O", "1b", 0.3322, 0.5, 0.4616], ["O", "1b", 0.3391, 0.5, 0.0611], ["O", "1b", 0.3437, 0.5, 0.2611], ["O", "1b", 0.6748, 0.5, 0.7852], ["O", "1b", 0.682, 0.5, 0.9883], ["O", "1b", 0.687, 0.5, 0.583], ["O", "1b", 0.6923, 0.5, 0.1871], ["O", "1b", 0.699, 0.5, 0.3854], ["O", "1b", 0.9801, 0.5, 0.7917], ["O", "1b", 0.9887, 0.5, 0.9885], ["O", "1b", 0.9934, 0.5, 0.5929], ["O", "1b", 0.9987, 0.5, 0.1884]], "relaxed_in": "r²SCAN", "before_relaxation": {"source": "a calculated one from the Materials Project", "space_group": "Pmm2", "cell": {"a": 4.034, "b": 9.564, "c": 16.286}, "sites": [["Cu", "1a", 0, 0, 0], ["Cu", "1a", 0, 0, 0.1995], ["Cu", "2g", 0, 0.3364, 0.448], ["Cu", "2g", 0, 0.337, 0.047], ["Cu", "2g", 0, 0.3372, 0.248], ["Cu", "2g", 0, 0.3367, 0.6484], ["Cu", "2g", 0, 0.3367, 0.8466], ["Cu", "2h", 0.5, 0.1633, 0.5081], ["Cu", "2h", 0.5, 0.1633, 0.7084], ["Cu", "2h", 0.5, 0.1641, 0.1099], ["Cu", "2h", 0.5, 0.1643, 0.309], ["Cu", "2h", 0.5, 0.1636, 0.9092], ["Mg", "1a", 0, 0, 0.397], ["Mg", "1a", 0, 0, 0.5976], ["Mg", "1a", 0, 0, 0.7987], ["Mg", "1d", 0.5, 0.5, 0.1587], ["Mg", "1d", 0.5, 0.5, 0.3589], ["Mg", "1d", 0.5, 0.5, 0.559], ["Mg", "1d", 0.5, 0.5, 0.7591], ["Mg", "1d", 0.5, 0.5, 0.9588], ["O", "1b", 0, 0.5, 0.1806], ["O", "1b", 0, 0.5, 0.3813], ["O", "1b", 0, 0.5, 0.5815], ["O", "1b", 0, 0.5, 0.7797], ["O", "1b", 0, 0.5, 0.9797], ["O", "1c", 0.5, 0, 0.1746], ["O", "1c", 0.5, 0, 0.375], ["O", "1c", 0.5, 0, 0.575], ["O", "1c", 0.5, 0, 0.775], ["O", "1c", 0.5, 0, 0.9744], ["O", "2g", 0, 0.151, 0.496], ["O", "2g", 0, 0.1512, 0.6961], ["O", "2g", 0, 0.1537, 0.2974], ["O", "2g", 0, 0.1537, 0.8952], ["O", "2g", 0, 0.1546, 0.0962], ["O", "2h", 0.5, 0.3482, 0.0612], ["O", "2h", 0.5, 0.3482, 0.8609], ["O", "2h", 0.5, 0.349, 0.2605], ["O", "2h", 0.5, 0.3489, 0.4605], ["O", "2h", 0.5, 0.3486, 0.6606]]}}, "values": {"formation_energy_eV_per_atom": -1.31, "energy_above_hull_meV_per_atom": 48, "cohesive_energy_eV_per_atom": 4.39, "band_gap_eV": 0.79, "gap_is_direct": false, "least_direct_gap_eV": 0.91, "density_g_per_cm3": 5.74, "volume_Å3_per_atom": 9.99, "magnetic_order": "antiferromagnetic", "kind_of_order_is_decided_in_this_method": true, "net_moment_μB_per_formula_unit": 0.0, "dimensions_of_bonding": 3, "is_polar": true, "nearest_neighbours_Å": {"Cu–O": 1.9, "Mg–O": 2.01}, "neighbours": {"Cu1, Cu3, Cu4, Cu7, Cu8, Cu9, Cu11, Cu12, Cu14, Cu16, Cu18, Cu19 and Cu21": "5 O (4 at 1.90 to 2.00 and 1 at 2.51 to 2.62 Å) [more O from 2.83 Å]", "Cu2, Cu10 and Cu13": "6 O (4 at 1.92 to 2.01 and 2 at 2.53 to 2.75 Å)", "Cu5 and Cu6": "6 O (4 at 1.97 to 2.05 and 2 at 2.34 to 2.45 Å) [CuO₆ octahedron, uneven bonds, angles 80 to 100°]", "Cu15": "6 O (4 at 1.93 to 2.01, 1 at 2.42 and 1 at 2.80 Å) [CuO₆ octahedron, uneven bonds, angles 82 to 98°]", "Cu17": "5 O (4 at 1.91 to 2.00 and 1 at 2.42 Å) [1 more O at 2.89 Å]", "Cu20 and Cu22": "4 O at 1.90 to 1.99 Å [CuO₄ square]", "Mg1, Mg2, Mg3, Mg4, Mg5, Mg6, Mg7 and Mg8": "6 O at 2.01 to 2.26 Å [MgO₆ octahedron, uneven bonds, angles 82 to 98°]", "O1": "5 Cu (3 at 1.90 to 2.01, 1 at 2.34 and 1 at 2.75 Å) and 1 Mg at 2.08 Å", "O2, O4, O7, O8, O22, O23, O24, O25, O26, O27, O28 and O30": "3 Cu at 1.92 to 2.00 Å and 2 Mg at 2.11 to 2.21 Å", "O3, O9, O17 and O19": "5 Cu (4 at 1.90 to 2.03 and 1 at 2.42 to 2.45 Å)", "O5 and O6": "4 Cu at 1.96 to 2.05 Å and 1 Mg at 2.17 to 2.26 Å", "O10": "5 Cu (3 at 1.92 to 1.99 and 2 at 2.38 to 2.66 Å) and 1 Mg at 2.10 Å", "O11, O12, O13, O14, O15, O18, O20 and O21": "4 Cu (2 at 1.90 to 1.93 and 2 at 2.51 to 2.62 Å) and 2 Mg at 2.01 to 2.02 Å", "O16 and O29": "4 Cu (3 at 1.95 to 2.00 and 1 at 2.74 to 2.80 Å) and 2 Mg at 2.12 to 2.22 Å"}, "shortest_distances_of_other_pairs_Å": {"Cu–Cu": 2.76, "Cu–Mg": 2.87, "Mg–Mg": 3.18}, "lowest_mixture_of_other_formulas": [{"formula": "CuO", "space_group": "C2/c", "share_of_atoms": 0.733, "formation_energy_eV_per_atom": -0.771, "structure_is_from": "the Materials Project"}, {"formula": "MgO", "space_group": "Fm-3m", "share_of_atoms": 0.267, "formation_energy_eV_per_atom": -2.973, "structure_is_from": "the Materials Project"}], "energy_above_that_mixture_meV_per_atom": 48}, "notes_on_the_results": {"notes": ["The crystal's relaxation began in space group Pmm2 with 60 atoms in the primitive cell, and didn't keep that symmetry.", "Through its 4 to 6 O, each Cu shares edges with 2 to 8 Cu and 0 to 5 Mg, and corners with 4 to 9 Cu (Cu–O–Cu 84 to 177°) and 0 to 2 Mg. Through its 6 O, each Mg shares edges with 8 to 10 Cu and 1 to 2 Mg, and corners with 3 to 5 Cu and 2 Mg (Mg–O–Mg 161 to 163°).", "Another structure of this formula, one from the Materials Project in space group Pmm2, lies 6 meV per atom above the crystal.", "Without a U, the gap in r²SCAN of a compound with moments on an open d shell can be several times too narrow."]}, "run_times": {"relaxation_and_ground_state": ["The learned potential PET-MAD, first guess at the structure, which DFT may not use (60 atoms): 14 s on 4 vCPUs (AMD EPYC).", "r²SCAN single point, 84 runs: from 37 s (60 atoms, 16 k-points, spin-polarised) to 9.2 min (120 atoms, 45 k-points, spin-polarised, light settings) on 16 vCPUs, summing to 5.3 h.", "r²SCAN relaxation, 5 runs (spin-polarised): from 6.2 min (120 atoms, 18 k-points, 6 steps) to 15 min (60 atoms, 72 k-points, 8 steps) on 16 vCPUs (Intel Xeon), summing to 47 min.", "r²SCAN single point with band energies, 4 runs (120 atoms, 40 k-points, spin-polarised): from 11 min (bands at 43 k-points) to 21 min (bands at 45 k-points) on 16 vCPUs (Intel Xeon), summing to 58 min.", "Together these used 114 vCPU-hours."]}}